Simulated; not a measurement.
{"material": "amorphous Sc₀.₈Zr₀.₂O₁.₆ on GaN", "family": "amorphous insulators on GaN and silicon carbide", "design": {"channel": "GaN", "host": "Sc", "guest": "Zr", "share": 0.2, "nitrogen": 0}, "what": "one cell of amorphous Sc₀.₈Zr₀.₂O₁.₆", "formula": "Sc32Zr8O64", "method": "Quenched from the melt with the learned potential PET-MAD, which also gave the vibrations, and relaxed with its cell in r²SCAN (our DFT code). The gap with vibrations is from one snapshot, so its difference from the gap at rest is noisy. A gap is at Γ. It passes over one filled level for every 20 anions, and up to as many empty ones that are spread over fewer than ten atoms. The number of empty levels that are passed over is 0 in r²SCAN, 1 in HSE06, and in dielectric-dependent PBE0 1 at rest and 0 in the snapshot. So those four gaps may not all end on the same level. With no empty level passed over in each, and the same filled ones, the gaps would be 4.36, 5.53, 6.11 and 5.80 eV. Our DFT code is version 0.2.0, and VASP is version 6.6.1, in our patched build r10. PET-MAD gives forces in two ways, as the gradient of its energy and by a quicker direct prediction, which needn't agree with it. This cell was quenched with the gradient, and the glasses in the method's own check against measurements with the direct forces. The optical permittivity is from r²SCAN in VASP.", "check_against_measurements": {"summary": "Barriers for holes were compared with 18 photoemission values from three groups, mostly of simple oxides on GaN. A change of insulator within one group's values was 0.63 eV off, against 1.03 eV for predicting no change, but among the metal oxides alone it was hardly better than predicting no change. Barriers for electrons failed the same check (1.6 eV off, no better than no change), and oxynitrides, the interface's own dipole and the other properties are unchecked.", "properties": {"barrier for holes": {"bar": "missed, with an error in a change of 0.63 eV, where 0.5 was allowed and predicting no change gives 1.03", "least_change_taken_as_resolved": "0.65 eV"}}, "failed": {"barrier for electrons": "an error in a change of 1.63 eV, against a bar of 0.50 and 1.60 for predicting no change"}}, "known_limit": "Against 12 measured cases on GaN and SiC, ten of this method's conduction edges were within about 0.8 eV, as often high as low. MgO's was about 3 eV too low, and that of an oxide of Al and Ti 1.5 eV too high. So a change in the barrier for electrons between insulators was no better than predicting none.", "caveats": ["By our own rule, a cell is partly crystallised if its cations' strongest Bragg peak is over half a perfect crystal's. Glassy ones have 0.15 to 0.4 of it, and some lie between.", "The hybrid's gaps of these glasses can miss those of real films by about 2 eV either way. Silica's is 9.9 eV against a measured 8.9 (Afanas'ev and Stesmans, 2000), and MgO's barriers on GaN are 2.3 eV for holes and 0.1 for electrons, against a measured 1.2 and 2.8 (Supardan and colleagues, 2019)."], "quench_ps": 14.4, "partly_crystallised": false, "density_g_cm3": 4.121, "optical_permittivity_zz": 4.335, "gap_ev": {"r2scan": 4.359, "hse06": 5.615, "dielectric_dependent_pbe0": 6.19, "dielectric_dependent_pbe0_with_vibrations": 5.798}, "cations": {"Sc": {"anions_around": 5.906, "median_bond_angstrom": 2.099}, "Zr": {"anions_around": 6.75, "median_bond_angstrom": 2.151}}, "largest_force_left_ev_angstrom": 0.039, "structure_from_learned_potential": {"lattice_angstrom": [[10.908, 0.0, 0.0], [0.0, 10.908, 0.0], [0.0, 0.0, 10.908]], "sites_fractional": [["Sc", 0.2142, 0.1745, 0.3632], ["Sc", 0.2795, 0.158, 0.8975], ["O", 0.2679, 0.5498, 0.7743], ["Zr", 0.5393, 0.0119, 0.0112], ["O", 0.2772, 0.7562, 0.2061], ["O", 0.0032, 0.3766, 0.972], ["O", 0.7685, 0.443, 0.1747], ["Sc", 0.5965, 0.7999, 0.722], ["O", 0.2962, 0.7259, 0.9608], ["Zr", 0.5904, 0.8306, 0.2413], ["Sc", 0.6229, 0.5522, 0.1408], ["O", 0.5919, 0.3816, 0.4816], ["Zr", 0.7855, 0.0724, 0.2639], ["Sc", 0.3738, 0.5726, 0.9259], ["Sc", 0.0039, 0.0206, 0.0195], ["Sc", 0.7861, 0.8949, 0.5164], ["O", 0.6392, 0.9479, 0.868], ["O", 0.8932, 0.0337, 0.4249], ["O", 0.2085, 0.0402, 0.7724], ["O", 0.7932, 0.5356, 0.4027], ["O", 0.3519, 0.2695, 0.0502], ["Sc", 0.1621, 0.3111, 0.6362], ["Sc", 0.4191, 0.4059, 0.4059], ["O", 0.7298, 0.5184, 0.6521], ["Sc", 0.5034, 0.0589, 0.381], ["O", 0.8132, 0.3225, 0.5271], ["O", 0.031, 0.7794, 0.217], ["Sc", 0.2593, 0.8702, 0.8521], ["Zr", 0.7253, 0.3569, 0.3383], ["O", 0.5431, 0.4083, 0.2471], ["O", 0.4248, 0.0691, 0.5446], ["O", 0.1939, 0.0181, 0.278], ["O", 0.0107, 0.6352, 0.9402], ["O", 0.7463, 0.7329, 0.8123], ["Sc", 0.1127, 0.4883, 0.8521], ["O", 0.0065, 0.4027, 0.7159], ["Sc", 0.6719, 0.3427, 0.641], ["Sc", 0.1703, 0.3212, 0.0716], ["O", 0.4661, 0.1486, 0.8549], ["O", 0.7535, 0.7388, 0.2077], ["O", 0.0494, 0.3655, 0.4807], ["O", 0.1381, 0.9168, 0.5052], ["Sc", 0.5189, 0.061, 0.7011], ["Sc", 0.0336, 0.9272, 0.3283], ["O", 0.6023, 0.1895, 0.0499], ["O", 0.7539, 0.3835, 0.8699], ["O", 0.7022, 0.9694, 0.1234], ["Sc", 0.7399, 0.8039, 0.0054], ["O", 0.136, 0.1474, 0.0163], ["O", 0.9047, 0.9077, 0.6739], ["O", 0.534, 0.6577, 0.2765], ["O", 0.9296, 0.7985, 0.4372], ["O", 0.6733, 0.9778, 0.6413], ["Sc", 0.4012, 0.5125, 0.6602], ["O", 0.5553, 0.807, 0.0573], ["Sc", 0.6443, 0.5895, 0.4985], ["Sc", 0.2858, 0.93, 0.1456], ["O", 0.6737, 0.1883, 0.7532], ["O", 0.288, 0.5115, 0.3237], ["O", 0.4369, 0.8665, 0.3928], ["Sc", 0.913, 0.2855, 0.8346], ["O", 0.4652, 0.007, 0.1958], ["O", 0.8656, 0.2403, 0.3077], ["Sc", 0.9198, 0.4895, 0.5623], ["O", 0.1369, 0.8797, 0.0176], ["O", 0.877, 0.131, 0.9242], ["O", 0.265, 0.7186, 0.5202], ["O", 0.5098, 0.6396, 0.7782], ["O", 0.1196, 0.8184, 0.7334], ["Sc", 0.9443, 0.7577, 0.8033], ["Sc", 0.9428, 0.2068, 0.486], ["Sc", 0.3337, 0.8958, 0.5437], ["Zr", 0.1415, 0.6921, 0.0849], ["O", 0.3135, 0.3769, 0.5599], ["O", 0.5385, 0.4774, 0.9836], ["O", 0.3891, 0.2203, 0.3406], ["O", 0.1453, 0.2972, 0.2499], ["O", 0.4596, 0.5755, 0.4974], ["O", 0.7476, 0.6109, 0.0047], ["O", 0.6315, 0.1846, 0.3057], ["O", 0.8873, 0.8968, 0.9218], ["O", 0.9343, 0.1469, 0.6872], ["Sc", 0.3615, 0.6797, 0.3597], ["Sc", 0.1144, 0.4624, 0.3321], ["Sc", 0.907, 0.6683, 0.3024], ["Zr", 0.8033, 0.026, 0.7863], ["O", 0.6718, 0.9538, 0.3681], ["O", 0.5196, 0.3931, 0.7475], ["O", 0.0362, 0.5942, 0.437], ["O", 0.9712, 0.6385, 0.6656], ["O", 0.6649, 0.7571, 0.5531], ["O", 0.1301, 0.1546, 0.5325], ["Sc", 0.481, 0.2507, 0.1785], ["Sc", 0.894, 0.5017, 0.0515], ["O", 0.4226, 0.8877, 0.7128], ["O", 0.9459, 0.0176, 0.1888], ["Sc", 0.0738, 0.0109, 0.6559], ["Zr", 0.0831, 0.737, 0.5523], ["Sc", 0.6725, 0.5598, 0.8354], ["Zr", 0.5804, 0.2985, 0.8995], ["O", 0.204, 0.3085, 0.8191], ["O", 0.2181, 0.5077, 0.0203], ["O", 0.3562, 0.9824, 0.9783], ["O", 0.0167, 0.5466, 0.1868]]}, "structure_after_r2scan": {"lattice_angstrom": [[10.715, -0.136, -0.245], [-0.136, 11.169, 0.083], [-0.245, 0.083, 10.756]], "sites_fractional": [["Sc", 0.2172, 0.1776, 0.368], ["Sc", 0.2804, 0.1533, 0.8999], ["O", 0.254, 0.535, 0.7611], ["Zr", 0.5467, 0.0157, 0.0087], ["O", 0.294, 0.7642, 0.1984], ["O", 0.0015, 0.3766, 0.971], ["O", 0.7678, 0.4423, 0.1763], ["Sc", 0.5893, 0.7985, 0.7168], ["O", 0.2874, 0.7187, 0.9505], ["Zr", 0.59, 0.8297, 0.2392], ["Sc", 0.6219, 0.5512, 0.1431], ["O", 0.5881, 0.3859, 0.4764], ["Zr", 0.7915, 0.0759, 0.262], ["Sc", 0.3644, 0.5697, 0.9187], ["Sc", 0.0113, 0.0182, 0.022], ["Sc", 0.7858, 0.8939, 0.5153], ["O", 0.6337, 0.9511, 0.859], ["O", 0.9004, 0.0328, 0.4284], ["O", 0.1956, 0.0358, 0.783], ["O", 0.7942, 0.5353, 0.4015], ["O", 0.3706, 0.2787, 0.0346], ["Sc", 0.1617, 0.3143, 0.6416], ["Sc", 0.4145, 0.4074, 0.3937], ["O", 0.7295, 0.5186, 0.6527], ["Sc", 0.5095, 0.0544, 0.3819], ["O", 0.8078, 0.3219, 0.5286], ["O", 0.0443, 0.7791, 0.2273], ["Sc", 0.2609, 0.8705, 0.8528], ["Zr", 0.7248, 0.3551, 0.3407], ["O", 0.5419, 0.4039, 0.2408], ["O", 0.421, 0.067, 0.5406], ["O", 0.2041, 0.0169, 0.2939], ["O", 0.0038, 0.6367, 0.9428], ["O", 0.74, 0.7336, 0.8135], ["Sc", 0.0923, 0.5019, 0.8444], ["O", 0.9966, 0.3934, 0.7173], ["Sc", 0.6662, 0.3465, 0.6412], ["Sc", 0.1774, 0.3231, 0.0612], ["O", 0.467, 0.1484, 0.8518], ["O", 0.7565, 0.7442, 0.2073], ["O", 0.0438, 0.3665, 0.4832], ["O", 0.1398, 0.913, 0.5113], ["Sc", 0.5211, 0.0591, 0.7024], ["Sc", 0.0376, 0.9259, 0.3347], ["O", 0.6128, 0.1902, 0.0524], ["O", 0.7495, 0.3898, 0.8829], ["O", 0.7065, 0.9702, 0.1201], ["Sc", 0.7405, 0.8023, 0.009], ["O", 0.1546, 0.1393, 0.0355], ["O", 0.9004, 0.9067, 0.6775], ["O", 0.5439, 0.6565, 0.2851], ["O", 0.9297, 0.7944, 0.4433], ["O", 0.6704, 0.9818, 0.6312], ["Sc", 0.3952, 0.5119, 0.6526], ["O", 0.5544, 0.8107, 0.054], ["Sc", 0.6445, 0.5923, 0.4905], ["Sc", 0.2852, 0.939, 0.1491], ["O", 0.6804, 0.1943, 0.7574], ["O", 0.2841, 0.5226, 0.3134], ["O", 0.4431, 0.8663, 0.3902], ["Sc", 0.8998, 0.283, 0.8364], ["O", 0.4686, 0.016, 0.1941], ["O", 0.8687, 0.2418, 0.3094], ["Sc", 0.919, 0.4879, 0.5631], ["O", 0.1396, 0.8766, 0.0207], ["O", 0.8868, 0.1276, 0.9262], ["O", 0.2698, 0.7204, 0.5202], ["O", 0.5008, 0.6388, 0.7698], ["O", 0.1155, 0.8156, 0.7361], ["Sc", 0.9403, 0.759, 0.805], ["Sc", 0.9395, 0.2076, 0.4927], ["Sc", 0.3327, 0.8977, 0.5353], ["Zr", 0.1463, 0.6921, 0.0881], ["O", 0.3078, 0.3753, 0.547], ["O", 0.5333, 0.484, 0.9794], ["O", 0.3933, 0.2197, 0.3398], ["O", 0.1571, 0.3049, 0.2477], ["O", 0.4584, 0.5716, 0.4928], ["O", 0.7448, 0.6127, 0.0089], ["O", 0.6356, 0.1825, 0.3122], ["O", 0.8869, 0.896, 0.9239], ["O", 0.9292, 0.1419, 0.6852], ["Sc", 0.365, 0.682, 0.3604], ["Sc", 0.1114, 0.4609, 0.3322], ["Sc", 0.9118, 0.6685, 0.3031], ["Zr", 0.8044, 0.0257, 0.7853], ["O", 0.6764, 0.9547, 0.3619], ["O", 0.5162, 0.3957, 0.7446], ["O", 0.0393, 0.5915, 0.4426], ["O", 0.982, 0.627, 0.6799], ["O", 0.6632, 0.7565, 0.5521], ["O", 0.1288, 0.1578, 0.5371], ["Sc", 0.4853, 0.2413, 0.1804], ["Sc", 0.888, 0.4963, 0.0489], ["O", 0.4169, 0.8899, 0.7123], ["O", 0.9517, 0.0184, 0.1917], ["Sc", 0.0688, 0.0102, 0.652], ["Zr", 0.0874, 0.732, 0.5591], ["Sc", 0.6651, 0.5596, 0.8346], ["Zr", 0.5688, 0.3039, 0.907], ["O", 0.1991, 0.2986, 0.8261], ["O", 0.215, 0.5072, 0.0158], ["O", 0.3599, 0.9812, 0.9785], ["O", 0.015, 0.5513, 0.1874]]}, "run_times": ["r²SCAN and HSE06 on the channel's crystal in our DFT code (4 atoms): 11 s on 16 vCPUs (Intel Xeon).", "melt and quench of the insulator on the channel with PET-MAD, 10 runs (281 atoms): 727 to 2,314 s each on 16 vCPUs (AMD EPYC, Intel Xeon).", "r²SCAN relaxation of the stack in our DFT code, 10 runs (371 atoms): 341 to 900 s each on 16 vCPUs (AMD EPYC, Intel Xeon).", "melt, quench and vibrations of the glass with PET-MAD, on its energy's gradient, 6 runs (104 atoms): 3,271 to 3,430 s each on 4 vCPUs (AMD EPYC).", "r²SCAN relaxation of the glass in our DFT code, 6 runs (104 atoms): 71 to 165 s each on 16 vCPUs (AMD EPYC, Intel Xeon).", "levels of the glass in our DFT code, once with HSE06 and twice with dielectric-dependent PBE0, 6 runs (104 atoms): 218 to 514 s each on 16 vCPUs (AMD EPYC, Intel Xeon)."]}